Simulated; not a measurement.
{"formula": "Cs2PaUO6", "space_group": "Fm-3m", "property": "effective masses", "method": {"name": "r²SCAN without spin–orbit coupling or phonons, as the bare bands' conductivity masses, averaged over each edge's carriers at 300 K", "program": "The DFT code and BoltzTraP2 26.3.1", "known_error": "We have no test on magnets or on bands as narrow as its holes', whose masses depend strongly on the functional, and whose real carriers often hop as small polarons."}, "notes": ["The distance to the next band is the least at one k-point, among the states within 0.1 eV of the edge.", "A density-of-states mass is that of one band with both spins which would hold as many carriers.", "The moments are held in their order, which a real crystal may have lost at 300 K. Another order, even of nearly the same energy, can halve or double a heavy mass.", "Values are capped at 50 mₑ. A heavier mass is only rough, and the interpolation's noise can make it far too light.", "In reality an actinide's 5f bands are much changed by spin–orbit coupling and by correlation, which are left out, so the figures for any edge that is made of them are only a rough guide.", "The remaining notes are on the crystal's structure and ground state.", "Few compounds of Pa have been made, so a missing competing phase is likelier than usual.", "A partly filled 5f shell has several states in r²SCAN, and a calculation can end in one that is up to 0.1 eV per atom above the lowest, with another gap and another ranking of the magnetic orders.", "The ground state's moments on uranium are the spins alone, without the orbital moments that spin–orbit coupling brings. The real moments on uranium, and their order, may be quite different, or they may vanish.", "r²SCAN puts the filled 5f levels of uranium too high and the empty ones too low, so the real gap may be much wider than r²SCAN's, as it was by 1.5 to 2 eV in our tests of three dioxides.", "With spin–orbit coupling a gap in r²SCAN is usually too narrow, so it needn't be nearer the real one than the gap without.", "r²SCAN can choose the wrong magnetic order, or give one to a crystal that really has none."], "caution": "Some of these results are doubtful; see the notes after them.", "structure": {"cell": {"a": 8.815}, "sites": [["Cs", "8c", 0.25, 0.25, 0.25], ["Pa", "4a", 0, 0, 0], ["U", "4b", 0.5, 0.5, 0.5], ["O", "24e", 0.2512, 0, 0]], "relaxed_in": "r²SCAN", "starting_structure": "a calculated one from the Alexandria database"}, "values": {"electron_mass_mₑ": 2.3, "electron_density_of_states_mass_mₑ": 2.8, "effective_density_of_conduction_states_at_300_K_per_cm3": 1.2e+20, "conduction_bottom_at": "Γ", "distance_to_the_next_conduction_band_of_its_spin_eV": 0.0, "distance_to_the_conduction_bottom_of_the_other_spin_eV": 0.18, "hole_mass_mₑ": "over 50", "hole_density_of_states_mass_mₑ": 32, "effective_density_of_valence_states_at_300_K_per_cm3": 4.5e+21, "valence_top_at": "W", "distance_to_the_next_valence_band_of_its_spin_eV": 1.36, "distance_to_the_valence_top_of_the_other_spin_eV": 1.34}, "ground_state": {"method": "r²SCAN", "program": "dft", "energy_above_hull_meV_per_atom": 3, "magnetic_order": "ferromagnetic", "kind_of_order_is_decided_in_this_method": false}, "notes_on_the_results": {"notes": ["Three bands of one spin meet at the conduction bottom, to within 5 meV.", "Holes, whose edge lies at W: 660 mₑ in all directions. Their density-of-states mass, that of one band with both spins which would hold as many carriers as all their valleys do, is 31.9 mₑ. At the edge's own wavevector, the next band of its spin lies 2.02 eV lower. Among the states within 0.1 eV of the edge, that vertical distance falls to about 1.36 eV. The other spin's edge lies about 1.34 eV lower.", "The gap of these bands, 1.66 eV, is well under HSE06's, 3.80, so their edges may be other states than the real ones, or have other shapes.", "The remaining notes are on the crystal's structure and ground state.", "The magnetic order is undecided, since the lowest states are too close to rank with confidence.", "The gap depends on the order: in r²SCAN and on the same k-points, another state, with opposed spins and no net moment, has a gap that is 0.11 eV wider."]}, "run_times": {"this_property": ["r²SCAN single point with band energies, 2 runs (10 atoms, 6×6×6 k-mesh, spin-polarised): 12 s (bands at 20 k-points) and 16 s (bands at 45 k-points) on 4 vCPUs (AMD EPYC).", "r²SCAN single point with band energies, 3 runs (10 atoms, 6×6×6 k-mesh, spin-polarised): from 10 s to 24 s (both of those: bands at 320 k-points) on 16 vCPUs, summing to 47 s.", "BoltzTraP2, band interpolation and Boltzmann transport (10 atoms, 15 bands, 123 irreducible k-points): 9 s on 4 vCPUs (AMD EPYC).", "Together these used 15 vCPU-minutes."]}}